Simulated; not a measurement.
{"formula": "MgAu6Zn5", "space_group": "Cmmm", "property": "orbital make-up of the electronic states", "method": {"name": "r²SCAN, with Löwdin's projections of the states", "program": "our DFT code", "known_error": "In our tests on 61 crystals, our DFT code and VASP agreed within 0.05 eV on a centre and 1 point on a share nine times in ten, but another choice of orbitals often changes a share by 10 to 60% of itself, and typically moves a centre by 0.1 eV, or by 0.3 for an early metal's d and 0.7 for a metal's p."}, "notes": ["Our DFT code projects the states on free atoms' orbitals, made orthogonal by Löwdin's method, and our own script averages over energy, so counts and shares are approximate.", "A shell's centre is the mean energy of the middle 80% of its filled states, over all its element's atoms, and its marks are the means around their 10% and 90% points. Its count includes its share of the bonds, so a formally empty shell has one too.", "In our tests against measurement (in arXiv:1505.05245 and arXiv:2007.11150), r²SCAN put the d states of Zn and Cd 1.6 to 3.2 eV too high.", "Energies are from the Fermi level, and states are counted down to −12 eV, or −17 for Zn 3d. A shell may have gaps between its marks, so its centre is a mean and needn't be a level. Weight in a distant band can pull a mark far out, and the centre too.", "Densities of states are of both spins, and are converged to about 5%, except beside narrow peaks and in dips. Those at the Fermi level are averaged over about 0.1 eV, so beside a steep edge they take in its tail.", "These states are calculated without spin–orbit coupling, which would split Au 5d."], "caution": "Some of these results are doubtful; see the notes after them.", "values": {"filled_shells": {"Au 5d": {"electrons_per_atom": 9.8, "centre_eV": -5.14, "lower_mark_eV": -7.0, "upper_mark_eV": -3.8}, "Zn 3d": {"electrons_per_atom": 10.0, "centre_eV": -7.9, "lower_mark_eV": -8.3, "upper_mark_eV": -6.8}}, "states_at_the_fermi_level_per_eV_per_atom": 0.23, "mean_states_per_eV_per_atom_in_ranges_from_the_fermi_level": {"−1.5 to 0 eV": 0.26, "−0.3 to 0 eV": 0.22, "0 to 0.3 eV": 0.23, "0 to 1.5 eV": 0.22}, "shares_at_the_fermi_level_percent": {"Au 5d": 11, "Zn 3d": 1, "the rest": 88}, "states_at_the_fermi_level_per_eV_per_atom_of_its_element": {"Au 5d": 0.049, "Zn 3d": 0.004}}, "structure": {"cell": {"a": 4.467, "b": 13.381, "c": 6.38}, "sites": [["Mg", "2a", 0, 0, 0], ["Au", "4l", 0, 0.5, 0.2568], ["Au", "8n", 0, 0.1713, 0.2516], ["Zn", "2d", 0, 0, 0.5], ["Zn", "4i", 0, 0.3375, 0], ["Zn", "4j", 0, 0.3364, 0.5]], "relaxed_in": "r²SCAN", "starting_structure": "a calculated one from the Alexandria database"}, "ground_state": {"method": "r²SCAN", "program": "our DFT code", "energy_above_hull_meV_per_atom": 9, "magnetic_order": "none"}, "notes_on_the_results": {"notes": ["Within 1.5 eV of the Fermi level the density of states, per eV and atom and averaged over about 0.1 eV, is highest (0.29) at −1.45 eV. Within 1.5 eV of the Fermi level it is lowest (0.21) at +0.45 eV.", "The rest of the states lies in shells that aren't named, such as most elements' outer s, or in no orbital, as between the atoms. At the Fermi level it is so large that the named shells are a poor description. Most metals' empty p shells aren't projected on, so their neighbours' counts and shares take in part of that weight.", "The remaining notes are on the crystal's structure and ground state.", "The crystal's relaxation began in space group C2/m with 12 atoms in the primitive cell, and ended within 0.03 Å of the higher symmetry of space group Cmmm."]}, "run_times": {"this_property": ["Our DFT code, r²SCAN single point with density of states (12 atoms, 486 k-points, 2,816-point k-mesh for the density of states): 84 s on 16 vCPUs (Intel Xeon)."]}}